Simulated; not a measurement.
{"material": "amorphous SiO₂/largely crystalline HfO₂ with an oxide layer of Ca, at 3.6×10¹⁴ cations/cm²", "family": "thinner and thicker dipole layers between amorphous silica and largely crystalline hafnia", "design": {"dopant": "Ca", "codopant": null, "share": 50, "cations": 4}, "added_cations_1e14_per_cm2": {"Ca": 3.63}, "method": "Learned potentials made this structure. NEP89 quenched the two films, and PET-MAD relaxed them, and then, with every mass set to 25 u, melted the middle of the stack at 5000 K, held it at 3200 K for 4.5 ps, cooled it to 1400 K in 9 ps and then to 100 K, and relaxed it. r²SCAN at 500 eV (PAW, Γ point, dipole correction) then relaxed it for up to 12 steps, towards 0.12 eV/Å. Atoms tagged 0 stayed where the potentials put them, and those tagged 2 moved as one body. The undoped stacks' and crystalline oxides' values were calculated beforehand in the DFT code, with the same PAW files. A threshold shift is the vacuum step of a blank, which is the same stack with a layer of HfO₂, less this stack's. The blank's layer has as many cations as this one. What HSE06 adds to the blank is taken from a blank with eight. No cell was tested for whether bonds still join the silica to the hafnia.", "check_against_measurements": "At this dose the method failed its check. With La, Al and Y, mean shifts from the blank were 0.165 V off, where predicting no shift gives 0.166, though the three came out in the measured order. From the stack with no layer, which wasn't the check's zero, they were 0.05 V off. The measured values were interpolated or scaled from other doses, and the other elements and quantities are unchecked at this one. No measured shift was compared for Ca.", "limits": "There is no silicon channel, gate metal or fixed charge, and the layer was put at the interface by hand. The potentials have no explicit long-range electrostatics. PET-MAD's energies favour large dipoles more than r²SCAN's do, so it probably exaggerates differences between layers. The slab's free faces can set its gap. The melt's height is fixed by an assumed volume for each oxide, which the added thickness mostly repeats.", "note": "This is one small glass. Its step scatters from glass to glass by 0.6 to 1.2 V, depending on the layer, so only the mean of many is a prediction. A state's shares are as the DFT code divides it among the atoms, and another division would give other shares.", "zero_of_the_shifts": "The blank only adds HfO₂ to HfO₂, which should shift nothing, yet its vacuum step lies 0.21 ± 0.05 V from that of the stack with no layer, for an unknown cause. So the zero of these shifts is unsure by about that much, and those from the blank were mostly more negative than the measured ones.", "threshold_shift_of_all_cells_V": {"mean": -0.455, "standard_error": 0.08, "cells": 128, "mean_from_the_stack_with_no_layer": -0.241}, "r2SCAN": {"vacuum_step_hafnia_less_silica_eV": -1.232, "slab_gap_eV": 3.881, "highest_filled_state_shares": {"Si": 0.01, "O": 0.95, "Hf": 0.04, "Ca": 0.0}, "lowest_empty_state_shares": {"Si": 0.0, "O": 0.46, "Hf": 0.54, "Ca": 0.0}, "threshold_shift_V": -0.589, "largest_force_left_eV_per_angstrom": 0.361, "dopants": {"Ca": {"effective_coordination_number": 5.01, "oxygen_bond_angstrom": 2.359, "share_of_its_oxygens_on_Si": 0.5, "share_of_its_oxygens_on_Hf": 0.68}}, "Si_O_Si_bridges": 41, "oxygens_on_one_Si": 14, "O_O_bonds": 0}, "structure_from_the_learned_potentials": {"cell_angstrom": [10.5, 10.5, 28.0], "elements": "Si Si Si O O O O O Si O O O O O O O O O Si O Si O O O Si O O O O O Si O Si O O Si Si O Si Si Si O O O Si O O O Si O O Si O Si Si O O O O O O O O Si O O O Si Si O Si Si Hf O O Hf Hf O Hf O O O O O O Hf O Hf O Hf Hf O O Hf Hf O O O O Hf O O Hf O O O O Hf Hf Hf O Hf O O O O O Hf O O O O O Hf O Hf Hf O Hf O O O Hf O Hf O O O O O Hf O O O Ca Ca Ca O O O Ca O", "tags": "10100011001001011011010010101011010110001111011001101101000110010101100012212221222112122222121212221112112111221111212111212122111122222121112111111111", "positions_angstrom": [[5.658, 7.725, 13.532], [5.356, 6.507, 6.115], [5.536, 1.571, 9.453], [4.18, 5.397, 5.954], [1.628, 4.806, 5.882], [1.114, 8.47, 8.049], [5.033, 2.469, 10.676], [5.036, 4.126, 12.561], [8.049, 5.33, 6.326], [6.78, 2.412, 8.779], [10.229, 1.531, 13.752], [6.089, 2.103, 6.262], [2.906, 4.525, 8.178], [1.823, 2.697, 12.674], [0.042, 10.028, 6.25], [7.38, 3.249, 11.604], [4.585, 6.61, 12.877], [6.75, 5.894, 5.521], [2.786, 5.624, 9.393], [6.08, 8.812, 12.269], [1.043, 8.726, 6.456], [5.498, 8.117, 9.978], [2.514, 9.02, 5.897], [9.442, 9.755, 8.583], [0.242, 2.087, 9.687], [4.476, 9.098, 7.801], [1.749, 0.024, 12.721], [7.927, 3.803, 6.835], [0.936, 9.216, 10.453], [8.487, 1.21, 7.032], [8.691, 3.758, 10.802], [1.354, 3.178, 9.982], [0.017, 8.71, 9.206], [9.848, 4.195, 11.867], [3.513, 2.834, 6.241], [0.853, 1.411, 12.574], [9.77, 2.465, 15.04], [0.571, 7.324, 5.796], [4.574, 1.642, 6.614], [4.758, 7.742, 8.635], [5.85, 2.77, 12.075], [8.726, 1.585, 15.992], [5.883, 0.139, 10.197], [1.929, 7.93, 12.401], [0.358, 5.767, 6.235], [9.224, 2.698, 9.702], [0.202, 1.189, 11.078], [5.62, 6.753, 7.697], [9.351, 6.058, 8.761], [1.399, 5.798, 10.183], [8.657, 5.163, 9.922], [4.083, 9.208, 6.22], [6.376, 5.869, 11.048], [1.405, 7.088, 13.668], [9.804, 0.37, 7.454], [9.597, 7.436, 9.638], [4.896, 7.964, 5.495], [0.142, 5.61, 7.856], [4.504, 1.344, 8.219], [5.732, 1.63, 13.166], [3.748, 5.214, 10.672], [0.369, 1.413, 8.159], [4.37, 0.25, 5.796], [4.999, 5.515, 11.685], [9.456, 5.36, 5.5], [3.632, 9.558, 11.228], [3.315, 7.041, 8.801], [2.049, 9.326, 11.647], [5.238, 9.368, 10.968], [8.207, 6.273, 7.647], [3.06, 4.377, 6.554], [7.349, 2.369, 7.243], [8.396, 0.363, 17.573], [9.911, 5.124, 22.448], [6.414, 7.931, 22.504], [2.282, 2.417, 16.748], [1.164, 9.082, 22.073], [9.913, 10.374, 22.449], [8.162, 3.831, 22.077], [5.98, 4.233, 15.017], [1.163, 7.612, 20.682], [1.161, 5.088, 20.49], [2.911, 5.124, 22.444], [7.025, 6.818, 13.813], [5.106, 3.406, 17.999], [2.913, 1.248, 20.974], [9.888, 3.631, 18.532], [8.165, 9.081, 22.077], [6.41, 2.681, 22.505], [6.412, 1.245, 20.979], [1.162, 3.832, 22.072], [8.16, 2.36, 20.691], [6.762, 9.686, 18.246], [2.913, 6.498, 20.974], [8.007, 3.782, 18.734], [4.671, 10.337, 20.491], [4.151, 5.964, 16.529], [2.914, 7.934, 22.5], [4.668, 5.088, 20.492], [4.663, 3.832, 22.074], [2.437, 3.871, 18.099], [2.815, 6.38, 18.823], [1.3, 10.259, 18.292], [8.163, 7.611, 20.688], [3.824, 2.714, 15.578], [1.801, 5.544, 13.334], [8.162, 5.085, 20.494], [2.768, 7.375, 16.888], [1.29, 4.372, 11.649], [0.795, 5.067, 18.401], [4.665, 7.612, 20.686], [9.91, 1.246, 20.977], [1.015, 6.064, 16.683], [7.522, 4.178, 16.908], [10.313, 7.311, 14.019], [6.302, 6.092, 18.844], [8.162, 10.336, 20.494], [5.918, 2.763, 16.391], [6.412, 5.122, 22.451], [1.678, 0.538, 16.561], [8.632, 6.547, 16.272], [9.127, 9.144, 16.83], [1.161, 10.337, 20.49], [7.713, 5.199, 15.098], [9.916, 7.933, 22.5], [4.883, 10.353, 18.197], [4.666, 9.082, 22.075], [1.16, 2.361, 20.683], [10.268, 7.618, 16.058], [0.621, 2.963, 15.83], [5.34, 0.798, 16.506], [1.083, 8.454, 17.552], [6.414, 6.495, 20.978], [4.663, 2.362, 20.685], [9.912, 6.497, 20.976], [6.413, 10.372, 22.453], [2.914, 10.374, 22.443], [9.855, 6.429, 18.931], [2.911, 2.684, 22.498], [2.068, 7.723, 15.024], [4.507, 5.214, 18.354], [3.001, 0.94, 18.781], [9.913, 2.683, 22.502], [10.023, 0.701, 18.711], [8.023, 7.006, 11.63], [3.828, 4.749, 14.476], [7.879, 7.616, 18.183], [3.766, 8.919, 17.665], [4.998, 8.622, 14.643], [8.971, 3.809, 14.55], [4.452, 0.301, 14.401], [7.183, 1.928, 18.388]]}, "structure_after_r2SCAN": {"cell_angstrom": [10.5, 10.5, 28.0], "elements": "Si Si Si O O O O O Si O O O O O O O O O Si O Si O O O Si O O O O O Si O Si O O Si Si O Si Si Si O O O Si O O O Si O O Si O Si Si O O O O O O O O Si O O O Si Si O Si Si Hf O O Hf Hf O Hf O O O O O O Hf O Hf O Hf Hf O O Hf Hf O O O O Hf O O Hf O O O O Hf Hf Hf O Hf O O O O O Hf O O O O O Hf O Hf Hf O Hf O O O Hf O Hf O O O O O Hf O O O Ca Ca Ca O O O Ca O", "tags": "10100011001001011011010010101011010110001111011001101101000110010101100012212221222112122222121212221112112111221111212111212122111122222121112111111111", "positions_angstrom": [[5.648, 7.692, 13.537], [5.356, 6.507, 6.115], [5.59, 1.467, 9.428], [4.18, 5.397, 5.954], [1.628, 4.806, 5.882], [1.114, 8.47, 8.049], [5.067, 2.155, 10.777], [5.024, 4.088, 12.303], [8.049, 5.33, 6.326], [6.78, 2.412, 8.779], [10.576, 1.429, 13.843], [6.089, 2.103, 6.262], [2.906, 4.525, 8.178], [1.972, 2.692, 12.569], [0.042, 10.028, 6.25], [7.38, 3.147, 11.591], [4.723, 6.569, 12.712], [6.75, 5.894, 5.521], [3.018, 5.583, 9.404], [5.852, 8.986, 12.39], [1.043, 8.726, 6.456], [5.491, 8.002, 10.028], [2.514, 9.02, 5.897], [9.442, 9.755, 8.583], [0.224, 2.035, 9.698], [4.476, 9.098, 7.801], [1.964, -0.016, 12.649], [7.927, 3.803, 6.835], [0.912, 9.262, 10.435], [8.487, 1.21, 7.032], [8.65, 3.725, 10.774], [1.251, 3.213, 9.927], [0.017, 8.71, 9.206], [9.743, 4.291, 11.866], [3.513, 2.834, 6.241], [1.055, 1.368, 12.56], [10.118, 2.371, 15.128], [0.571, 7.324, 5.796], [4.574, 1.642, 6.614], [4.758, 7.742, 8.635], [5.876, 2.716, 12.084], [9.041, 1.429, 15.948], [6.027, -0.001, 10.044], [2.126, 7.904, 12.165], [0.358, 5.767, 6.235], [9.18, 2.527, 9.817], [0.325, 1.162, 11.109], [5.62, 6.753, 7.697], [9.351, 6.058, 8.761], [1.727, 5.713, 10.343], [8.71, 5.006, 9.762], [4.083, 9.208, 6.22], [6.849, 5.867, 11.303], [1.466, 7.092, 13.38], [9.804, 0.37, 7.454], [9.665, 7.394, 9.681], [4.896, 7.964, 5.495], [0.142, 5.61, 7.856], [4.504, 1.344, 8.219], [5.834, 1.759, 13.379], [4.356, 5.305, 10.282], [0.369, 1.413, 8.159], [4.37, 0.25, 5.796], [5.333, 5.531, 11.559], [9.456, 5.36, 5.5], [3.656, 9.647, 10.948], [3.315, 7.041, 8.801], [2.151, 9.337, 11.482], [5.266, 9.341, 10.904], [8.207, 6.273, 7.647], [3.06, 4.377, 6.554], [7.349, 2.369, 7.243], [8.626, 0.154, 17.437], [10.216, 5.044, 21.948], [6.719, 7.851, 22.003], [2.825, 2.3, 16.588], [1.469, 9.002, 21.572], [10.218, 10.294, 21.949], [8.466, 3.751, 21.577], [6.115, 4.326, 14.474], [1.468, 7.532, 20.182], [1.466, 5.008, 19.99], [3.216, 5.044, 21.944], [7.105, 7.001, 13.86], [5.018, 3.106, 17.171], [3.218, 1.168, 20.474], [9.766, 3.608, 18.059], [8.469, 9.001, 21.577], [6.714, 2.601, 22.004], [6.716, 1.165, 20.479], [1.467, 3.752, 21.572], [8.465, 2.28, 20.19], [6.92, 9.369, 17.786], [3.218, 6.418, 20.474], [7.886, 3.63, 18.311], [4.976, 10.257, 19.991], [4.342, 5.833, 16.097], [3.218, 7.854, 21.999], [4.973, 5.008, 19.992], [4.968, 3.752, 21.574], [2.692, 3.898, 17.841], [3.267, 6.428, 18.36], [1.686, 10.147, 17.807], [8.468, 7.531, 20.188], [3.884, 2.635, 14.951], [1.86, 5.538, 13.171], [8.466, 5.005, 19.994], [3.11, 7.388, 16.494], [1.199, 4.298, 11.627], [0.854, 4.812, 17.853], [4.97, 7.532, 20.186], [10.215, 1.166, 20.477], [1.345, 5.943, 16.287], [7.513, 3.681, 16.383], [10.346, 7.249, 13.63], [6.678, 5.55, 18.274], [8.466, 10.256, 19.994], [5.914, 2.57, 15.447], [6.717, 5.042, 21.951], [2.103, 0.477, 16.076], [8.908, 6.277, 15.998], [9.334, 8.968, 16.6], [1.466, 10.257, 19.99], [7.929, 5.003, 14.862], [10.22, 7.853, 22.0], [5.222, 10.34, 17.776], [4.971, 9.002, 21.575], [1.465, 2.281, 20.183], [10.516, 7.478, 15.823], [0.927, 2.924, 15.991], [5.43, 0.625, 15.978], [1.336, 8.345, 17.172], [6.719, 6.415, 20.478], [4.968, 2.282, 20.184], [10.216, 6.417, 20.476], [6.718, 10.292, 21.953], [3.219, 10.294, 21.942], [10.201, 6.376, 18.422], [3.215, 2.604, 21.998], [2.013, 7.785, 14.74], [4.631, 4.95, 17.849], [3.273, 1.027, 18.316], [10.218, 2.603, 22.001], [10.382, 0.593, 18.296], [8.512, 7.015, 11.986], [3.826, 4.748, 14.137], [8.079, 7.385, 17.752], [3.788, 9.068, 17.412], [4.768, 8.341, 14.712], [9.34, 3.674, 14.502], [4.16, 0.056, 14.209], [7.081, 1.521, 18.323]]}, "run_times": ["melt and quench of 2 cells with the learned potential PET-MAD, 64 runs (152 atoms): 1,801 to 5,402 s each on 4 vCPUs (AMD EPYC, Intel Xeon).", "r²SCAN relaxation, 128 runs (152 atoms): 85 to 883 s each on 16 vCPUs (AMD EPYC, Intel Xeon).", "HSE06 single point, 4 runs (152 atoms): 352 to 643 s each on 16 vCPUs (AMD EPYC, Intel Xeon)."]}